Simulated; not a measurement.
{"formula": "CaNiAl9", "space_group": "P6_3/mmc", "property": "relaxed structure and formation energy", "method": {"name": "r²SCAN", "program": "dft", "known_error": "On alloys and other crystals with few anions or none in our tests, it missed measured formation enthalpies by 0.05 eV per atom and volumes by 1.5% on average."}, "notes": ["A learned potential took the relaxation's first steps, and DFT finished it. No distortion of lower symmetry was looked for, except any that an order of spins or orbitals brings, so the crystal may be unstable against one.", "The hull is built from a list of measured and predicted phases of these elements, in the same method. Most of those were relaxed by a learned potential and then loosely by DFT, which in a few left the potential's cell as it was.", "In our tests the cohesive energies of 22 transition metals missed by 0.4 eV per atom on average, and a compound carries its elements' errors in proportion.", "The states at the Fermi level are averaged over about 0.1 eV.", "A label such as Al1 counts that element's sites, in the structure's order.", "The formation energy is relative to fcc Ca, ferromagnetic fcc Ni and fcc Al.", "Our list of phases has no other structure of this formula, so none was compared."], "structure": {"cell": {"a": 7.516, "c": 7.907}, "sites": [["Ca", "2b", 0, 0, 0.25], ["Ni", "2c", "1/3", "2/3", 0.25], ["Al", "6h", 0.5229, 0.0458, 0.25], ["Al", "12k", 0.2088, 0.4176, 0.0163]], "relaxed_in": "r²SCAN", "before_relaxation": {"source": "a calculated one from the Materials Project", "space_group": "P6_3/mmc", "cell": {"a": 7.51, "c": 7.904}, "sites": [["Ca", "2b", 0, 0, 0.25], ["Ni", "2c", "1/3", "2/3", 0.25], ["Al", "6h", 0.5234, 0.0468, 0.25], ["Al", "12k", 0.2086, 0.4172, 0.017]]}}, "values": {"formation_energy_eV_per_atom": -0.25, "energy_above_hull_meV_per_atom": 2, "cohesive_energy_eV_per_atom": 3.8, "band_gap_eV": 0.0, "states_at_fermi_level_per_eV_per_atom": 0.29, "unenhanced_sommerfeld_coefficient_mJ_per_K2_per_mol_of_atoms": 0.68, "density_g_per_cm3": 2.93, "volume_Å3_per_atom": 17.58, "magnetic_order": "none", "dimensions_of_bonding": 3, "is_polar": false, "nearest_neighbours_Å": {"Ni–Al": 2.46, "Ca–Al": 3.29}, "neighbours": {"Ca": "18 Al (6 at 3.29, 6 at 3.44 and 6 at 3.77 Å) and 2 Ca at 3.95 Å", "Ni": "9 Al (6 at 2.46 and 3 at 2.47 Å) [tricapped trigonal prism]", "Al1": "1 Ni at 2.47 Å, 8 Al (4 at 2.74 and 4 at 2.85 Å) and 2 Ca at 3.77 Å [2 more Al at 3.24 Å]", "Al2": "1 Ni at 2.46 Å, 8 Al at 2.73 to 2.85 Å and 2 Ca at 3.29 and 3.44 Å"}, "lowest_mixture_of_other_formulas": [{"formula": "CaNi2Al8", "space_group": "Pbam", "share_of_atoms": 0.5, "formation_energy_eV_per_atom": -0.405, "structure_is_from": "the Materials Project"}, {"formula": "Al", "share_of_atoms": 0.364}, {"formula": "CaAl2", "space_group": "Fd-3m", "share_of_atoms": 0.136, "formation_energy_eV_per_atom": -0.363, "structure_is_from": "the Materials Project"}], "energy_above_that_mixture_meV_per_atom": 2}, "measured": ["Measured: volume 18.07 Å³/atom (diffraction)."], "notes_on_the_results": {"notes": ["The relaxed crystal is itself among the listed phases, one from the Materials Project, and the Materials Project or the COD lists a sample in its space group.", "No moments survive from a start with parallel spins."]}, "run_times": {"relaxation_and_ground_state": ["r²SCAN single point, 2 runs (22 atoms): 13 s (5×5×5 k-mesh, light settings) and 14 s (3×3×3 k-mesh, spin-polarised) on 4 vCPUs (AMD EPYC).", "r²SCAN single point, 2 runs (22 atoms): 4 s (7×7×7 k-mesh) and 9 s (5×5×5 k-mesh, spin-polarised, light settings) on 16 vCPUs (AMD EPYC).", "r²SCAN relaxation (22 atoms, 5×5×5 k-mesh, 6 steps): 30 s on 16 vCPUs (AMD EPYC).", "r²SCAN single point with band energies (22 atoms, 135 k-points, bands at 80 k-points): 14 s on 16 vCPUs (AMD EPYC).", "Together these used 17 vCPU-minutes."]}}